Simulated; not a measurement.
{"series": "Core levels after adsorption of ZrCl4 on monoclinic HfO₂(001)", "what_changes": "how the surface is ended", "about": "These values are gathered from the members' own records, and the series may have further members that aren't given here. A pair of members is compared in the methods that have both. The methods disagree on it if two put it in opposite orders, each by more than any stated margin, and it's otherwise too close to tell if one is within that margin. Signs are counted likewise. A percentage is null where the mean size is within the margin. Agreement between methods doesn't show that they're right.", "quantities": [{"quantity": "Zr 3d5/2 binding energy from the clean face's vacuum level, in eV", "methods_and_checks": ["Plane-wave PAW DFT in VASP 6.6.1, as the difference of total energies with and without a core hole, corrected on a surface for the hole's periodic images. Each functional takes the same structure, which r²SCAN+rVV10 in our DFT code relaxed, mostly from a learned potential's proposal. Each element's binding energies are tied to one measured line, so the functionals' agreement on their size shows little, and it's their changes between members that test them. The runs have a frozen core, and on our test molecules r²SCAN's 2p shifts of Al, Si, P and S were on average 6 to 7% larger than all-electron PySCF's, by up to 0.6 eV, and some metals' were off by as large a share or more. A small shift whose initial- and final-state parts nearly cancel can be off by a larger one. A member with unlike atoms of an element gives the sort that its note names. Unless the quantity names an element, that atom can be of another element from one member to the next, as the one that binds comes first. Outside metals each face has its own zero, its vacuum level, so a change of binding energy between faces includes that of their potentials, and spectra wouldn't show it as it stands. Members can differ in their site and coverage, and their own records have the known errors."], "members": [{"member": "bare monoclinic HfO₂(001)", "note": "3d5/2 of Zr in ZrCl4, bonded to 4 Cl, and to 2 O of the surface; its own record has a doubt; its sort is unchecked against measurements", "r²SCAN": 187.6, "HSE06": 187.62, "PBEsol": 187.21}, {"member": "fluorinated monoclinic HfO₂(001), with 7.6 bridging F per nm²", "note": "3d5/2 of Zr in ZrCl4, bonded to 4 Cl, and to O and F of the surface; its sort is unchecked against measurements", "r²SCAN": 188.23, "HSE06": 188.29, "PBEsol": 187.79}], "agreement": {"margin": 0.1, "all methods": {"on_each_member's_sign": {"agree": 2, "disagree": 0}, "on_each_pair's_order": {"agree": 1, "disagree": 0}}, "HSE06 against r²SCAN": {"on_each_member's_sign": {"agree": 2, "disagree": 0}, "on_each_pair's_order": {"agree": 1, "disagree": 0}, "mean_difference": 0.04, "mean_absolute_difference_as_percent_of_the_mean_size": 0.0, "mean_absolute_difference_in_changes_between_members_as_percent_of_their_mean_size": 6.3}, "PBEsol against r²SCAN": {"on_each_member's_sign": {"agree": 2, "disagree": 0}, "on_each_pair's_order": {"agree": 1, "disagree": 0}, "mean_difference": -0.415, "mean_absolute_difference_as_percent_of_the_mean_size": 0.2, "mean_absolute_difference_in_changes_between_members_as_percent_of_their_mean_size": 7.9}}}, {"quantity": "shift from free ZrCl4's Zr bonded to 4 Cl, in eV", "methods_and_checks": ["Plane-wave PAW DFT in VASP 6.6.1, as the difference of total energies with and without a core hole, corrected on a surface for the hole's periodic images. Each functional takes the same structure, which r²SCAN+rVV10 in our DFT code relaxed, mostly from a learned potential's proposal. Each element's binding energies are tied to one measured line, so the functionals' agreement on their size shows little, and it's their changes between members that test them. The runs have a frozen core, and on our test molecules r²SCAN's 2p shifts of Al, Si, P and S were on average 6 to 7% larger than all-electron PySCF's, by up to 0.6 eV, and some metals' were off by as large a share or more. A small shift whose initial- and final-state parts nearly cancel can be off by a larger one. A member with unlike atoms of an element gives the sort that its note names. Unless the quantity names an element, that atom can be of another element from one member to the next, as the one that binds comes first. Outside metals each face has its own zero, its vacuum level, so a change of binding energy between faces includes that of their potentials, and spectra wouldn't show it as it stands. Members can differ in their site and coverage, and their own records have the known errors."], "members": [{"member": "bare monoclinic HfO₂(001)", "note": "3d5/2 of Zr in ZrCl4, bonded to 4 Cl, and to 2 O of the surface; counted from free ZrCl4's Zr bonded to 4 Cl; its own record has a doubt; its sort is unchecked against measurements", "r²SCAN": -1.75, "HSE06": -1.73, "PBEsol": -1.75}, {"member": "fluorinated monoclinic HfO₂(001), with 7.6 bridging F per nm²", "note": "3d5/2 of Zr in ZrCl4, bonded to 4 Cl, and to O and F of the surface; counted from free ZrCl4's Zr bonded to 4 Cl; its sort is unchecked against measurements", "r²SCAN": -1.12, "HSE06": -1.06, "PBEsol": -1.16}], "agreement": {"margin": 0.1, "all methods": {"on_each_member's_sign": {"agree": 2, "disagree": 0}, "on_each_pair's_order": {"agree": 1, "disagree": 0}}, "HSE06 against r²SCAN": {"on_each_member's_sign": {"agree": 2, "disagree": 0}, "on_each_pair's_order": {"agree": 1, "disagree": 0}, "mean_difference": 0.04, "mean_absolute_difference_as_percent_of_the_mean_size": 2.8, "mean_absolute_difference_in_changes_between_members_as_percent_of_their_mean_size": 6.3}, "PBEsol against r²SCAN": {"on_each_member's_sign": {"agree": 2, "disagree": 0}, "on_each_pair's_order": {"agree": 1, "disagree": 0}, "mean_difference": -0.02, "mean_absolute_difference_as_percent_of_the_mean_size": 1.4, "mean_absolute_difference_in_changes_between_members_as_percent_of_their_mean_size": 6.3}}}, {"quantity": "Cl 2p3/2 binding energy from the clean face's vacuum level, in eV", "methods_and_checks": ["Plane-wave PAW DFT in VASP 6.6.1, as the difference of total energies with and without a core hole, corrected on a surface for the hole's periodic images. Each functional takes the same structure, which r²SCAN+rVV10 in our DFT code relaxed, mostly from a learned potential's proposal. Each element's binding energies are tied to one measured line, so the functionals' agreement on their size shows little, and it's their changes between members that test them. The runs have a frozen core, and on our test molecules r²SCAN's 2p shifts of Al, Si, P and S were on average 6 to 7% larger than all-electron PySCF's, by up to 0.6 eV, and some metals' were off by as large a share or more. A small shift whose initial- and final-state parts nearly cancel can be off by a larger one. A member with unlike atoms of an element gives the sort that its note names. Unless the quantity names an element, that atom can be of another element from one member to the next, as the one that binds comes first. Outside metals each face has its own zero, its vacuum level, so a change of binding energy between faces includes that of their potentials, and spectra wouldn't show it as it stands. Members can differ in their site and coverage, and their own records have the known errors."], "members": [{"member": "bare monoclinic HfO₂(001)", "note": "2p3/2 of Cl in ZrCl4, bonded to Zr, and to 2 Hf of the surface; its own record has a doubt; its sort is unchecked against measurements", "r²SCAN": 205.03, "HSE06": 205.06, "PBEsol": 205.01}, {"member": "fluorinated monoclinic HfO₂(001), with 7.6 bridging F per nm²", "note": "2p3/2 of Cl in ZrCl4, bonded to Zr, and to Hf of the surface; its sort is unchecked against measurements", "r²SCAN": 204.68, "HSE06": 204.75, "PBEsol": 204.68}], "agreement": {"margin": 0.1, "all methods": {"on_each_member's_sign": {"agree": 2, "disagree": 0}, "on_each_pair's_order": {"agree": 1, "disagree": 0}}, "HSE06 against r²SCAN": {"on_each_member's_sign": {"agree": 2, "disagree": 0}, "on_each_pair's_order": {"agree": 1, "disagree": 0}, "mean_difference": 0.05, "mean_absolute_difference_as_percent_of_the_mean_size": 0.0, "mean_absolute_difference_in_changes_between_members_as_percent_of_their_mean_size": 11.4}, "PBEsol against r²SCAN": {"on_each_member's_sign": {"agree": 2, "disagree": 0}, "on_each_pair's_order": {"agree": 1, "disagree": 0}, "mean_difference": -0.01, "mean_absolute_difference_as_percent_of_the_mean_size": 0.0, "mean_absolute_difference_in_changes_between_members_as_percent_of_their_mean_size": 5.7}}}, {"quantity": "shift from free ZrCl4's Cl bonded to Zr, in eV", "methods_and_checks": ["Plane-wave PAW DFT in VASP 6.6.1, as the difference of total energies with and without a core hole, corrected on a surface for the hole's periodic images. Each functional takes the same structure, which r²SCAN+rVV10 in our DFT code relaxed, mostly from a learned potential's proposal. Each element's binding energies are tied to one measured line, so the functionals' agreement on their size shows little, and it's their changes between members that test them. The runs have a frozen core, and on our test molecules r²SCAN's 2p shifts of Al, Si, P and S were on average 6 to 7% larger than all-electron PySCF's, by up to 0.6 eV, and some metals' were off by as large a share or more. A small shift whose initial- and final-state parts nearly cancel can be off by a larger one. A member with unlike atoms of an element gives the sort that its note names. Unless the quantity names an element, that atom can be of another element from one member to the next, as the one that binds comes first. Outside metals each face has its own zero, its vacuum level, so a change of binding energy between faces includes that of their potentials, and spectra wouldn't show it as it stands. Members can differ in their site and coverage, and their own records have the known errors."], "members": [{"member": "bare monoclinic HfO₂(001)", "note": "2p3/2 of Cl in ZrCl4, bonded to Zr, and to 2 Hf of the surface; counted from free ZrCl4's Cl bonded to Zr; its own record has a doubt; its sort is unchecked against measurements", "r²SCAN": -0.97, "HSE06": -0.97, "PBEsol": -1.0}, {"member": "fluorinated monoclinic HfO₂(001), with 7.6 bridging F per nm²", "note": "2p3/2 of Cl in ZrCl4, bonded to Zr, and to Hf of the surface; counted from free ZrCl4's Cl bonded to Zr; its sort is unchecked against measurements", "r²SCAN": -1.32, "HSE06": -1.28, "PBEsol": -1.33}], "agreement": {"margin": 0.1, "all methods": {"on_each_member's_sign": {"agree": 2, "disagree": 0}, "on_each_pair's_order": {"agree": 1, "disagree": 0}}, "HSE06 against r²SCAN": {"on_each_member's_sign": {"agree": 2, "disagree": 0}, "on_each_pair's_order": {"agree": 1, "disagree": 0}, "mean_difference": 0.02, "mean_absolute_difference_as_percent_of_the_mean_size": 1.7, "mean_absolute_difference_in_changes_between_members_as_percent_of_their_mean_size": 11.4}, "PBEsol against r²SCAN": {"on_each_member's_sign": {"agree": 2, "disagree": 0}, "on_each_pair's_order": {"agree": 1, "disagree": 0}, "mean_difference": -0.02, "mean_absolute_difference_as_percent_of_the_mean_size": 1.7, "mean_absolute_difference_in_changes_between_members_as_percent_of_their_mean_size": 5.7}}}, {"quantity": "shift from the substrate's own line, of a surface atom that the species has changed, in eV", "methods_and_checks": ["Plane-wave PAW DFT in VASP 6.6.1, as the difference of total energies with and without a core hole, corrected on a surface for the hole's periodic images. Each functional takes the same structure, which r²SCAN+rVV10 in our DFT code relaxed, mostly from a learned potential's proposal. Each element's binding energies are tied to one measured line, so the functionals' agreement on their size shows little, and it's their changes between members that test them. The runs have a frozen core, and on our test molecules r²SCAN's 2p shifts of Al, Si, P and S were on average 6 to 7% larger than all-electron PySCF's, by up to 0.6 eV, and some metals' were off by as large a share or more. A small shift whose initial- and final-state parts nearly cancel can be off by a larger one. A member with unlike atoms of an element gives the sort that its note names. Unless the quantity names an element, that atom can be of another element from one member to the next, as the one that binds comes first. Outside metals each face has its own zero, its vacuum level, so a change of binding energy between faces includes that of their potentials, and spectra wouldn't show it as it stands. Members can differ in their site and coverage, and their own records have the known errors."], "members": [{"member": "bare monoclinic HfO₂(001)", "note": "4f7/2 of surface Hf bonded to 5 O, and to Cl of the species; its own record has a doubt; its sort is unchecked against measurements", "r²SCAN": 0.22, "HSE06": 0.23, "PBEsol": 0.21}, {"member": "fluorinated monoclinic HfO₂(001), with 7.6 bridging F per nm²", "note": "4f7/2 of surface Hf bonded to 4 O and 2 F, and to Cl of the species; the mean of 1 at 0.05 and 1 at 0.45 in r²SCAN; its sort is unchecked against measurements", "r²SCAN": 0.25, "HSE06": 0.27, "PBEsol": 0.23}], "agreement": {"margin": 0.1, "all methods": {"on_each_member's_sign": {"agree": 2, "disagree": 0}, "on_each_pair's_order": {"agree": 0, "disagree": 0, "too_close_to_tell": 1}}, "HSE06 against r²SCAN": {"on_each_member's_sign": {"agree": 2, "disagree": 0}, "on_each_pair's_order": {"agree": 0, "disagree": 0, "too_close_to_tell": 1}, "mean_difference": 0.015, "mean_absolute_difference_as_percent_of_the_mean_size": 6.4, "mean_absolute_difference_in_changes_between_members_as_percent_of_their_mean_size": null}, "PBEsol against r²SCAN": {"on_each_member's_sign": {"agree": 2, "disagree": 0}, "on_each_pair's_order": {"agree": 0, "disagree": 0, "too_close_to_tell": 1}, "mean_difference": -0.015, "mean_absolute_difference_as_percent_of_the_mean_size": 6.4, "mean_absolute_difference_in_changes_between_members_as_percent_of_their_mean_size": null}}}]}